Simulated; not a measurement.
{"formula": "RbBaScSi3O9", "space_group": "P2_1/c", "property": "point defect", "of": {"defect": "La on Ba's site"}, "method": {"name": "DD-RSH-CAM supercell at one k-point, with the atoms held where r²SCAN left them after a search in PBEsol, and corrected for its size", "program": "VASP 6.6.1, with our DFT code for the band gap and the permittivities, and pydefect 0.10.1 for the correction", "known_error": "Seventeen donors' levels were 0.19 eV from measured ones on average, but the six deeper than 0.1 eV were 0.4 off and the worst 1.7."}, "notes": ["Charges from +1 to −1 were calculated, in a supercell of 120 atoms whose images lie 12.4 Å apart. There, at one mean-value k-point, away from Γ, VASP relaxed eleven defect structures with PBEsol, and then, with r²SCAN, the best at each charge that the defect held. A relaxation stops, often at its first step in the second functional, once it is predicted to gain under 4 meV more in the first or 8 meV in the second, and that gain is counted. One that runs out of steps may have up to 50 meV left. The size correction (after Kumagai and Oba) uses a static permittivity of 8.5 to 10.1 by axis.", "VASP then ran DD-RSH-CAM on three of the defect's structures and on the perfect cell, with the atoms held. Those are the states that were stable in r²SCAN or might become so, with any other spin that lay lowest in PBEsol but that neither of the two could hold, and the hybrid hasn't tested any other charge. The valence-band top is the perfect cell's highest level, moved by r²SCAN's step from its k-point to the true top, and the gap of 8.7 eV is DD-RSH-CAM's by our DFT code. DD-RSH-CAM's share of exact exchange falls from 100% at short range to 34% at long range, which is the inverse of the crystal's electronic permittivity, and is half way between at 0.3 Å.", "Where La has a partly filled d or f shell, its levels are less sure, since its structures and spins come from semilocal functionals, and a hybrid too can misplace such a shell.", "Only the nearest neighbours are listed, so longer bonds may be left out.", "In our tests on nine oxides of Zn, Cd or main-group metals, DD-RSH-CAM's gap was always wider than the measured one, by 0.7 eV on average. So this gap may be too wide, and levels may lie nearer one edge or both than is given.", "The remaining notes are on the crystal's structure and ground state.", "The gap in r²SCAN is typically 20 to 30% too narrow, by our tests."], "caution": "Some of these results are doubtful; see the notes after them.", "structure": {"cell": {"a": 6.97, "b": 10.226, "c": 13.758, "beta": 120.36}, "sites": [["Rb", "4e", 0.1648, 0.0537, 0.4207], ["Ba", "4e", 0.1711, 0.0588, 0.9122], ["Sc", "4e", 0.4777, 0.5039, 0.7343], ["Si", "4e", 0.1155, 0.2482, 0.6229], ["Si", "4e", 0.2503, 0.7465, 0.816], ["Si", "4e", 0.3698, 0.7357, 0.058], ["O", "4e", 0.0092, 0.2478, 0.2067], ["O", "4e", 0.0998, 0.7149, 0.0048], ["O", "4e", 0.1939, 0.1072, 0.1107], ["O", "4e", 0.2408, 0.6297, 0.7364], ["O", "4e", 0.2793, 0.1275, 0.6536], ["O", "4e", 0.3014, 0.6069, 0.295], ["O", "4e", 0.4097, 0.706, 0.9498], ["O", "4e", 0.44, 0.6132, 0.5899], ["O", "4e", 0.4945, 0.1252, 0.352]], "relaxed_in": "r²SCAN", "starting_structure": "a measured one from the Crystallography Open Database"}, "values": {"host_band_gap_eV": 8.72, "stable_charges": null, "transition_levels": [{"charges": "+1/0", "above_valence_band_eV": null, "below_conduction_band_eV": null}, {"charges": "0/-1", "above_valence_band_eV": null, "below_conduction_band_eV": null}]}, "ground_state": {"method": "r²SCAN", "program": "our DFT code", "energy_above_hull_meV_per_atom": 0, "magnetic_order": "none"}, "notes_on_the_results": {"notes": ["The study in r²SCAN has these doubts. At a charge of 0 the electron settles on La, whose empty 4f levels r²SCAN puts too low, so that charge's energy and levels aren't settled. Whether a charge more negative than 0 is stable isn't known, since that turns on an energy that this method can't give. The hybrid ran only on its structures, so a level beside a charge of 0 isn't settled here either.", "As the Fermi level rises through the gap, the defect's charge seems to go from +1 to 0, then −1. (+1/0) isn't settled, and came out 6.93 eV above the valence-band top and 1.79 eV below the conduction-band bottom. (0/−1) isn't settled, and came out 8.62 eV above the valence-band top and 0.09 eV below the conduction-band bottom.", "Counting from the valence-band top, the study from r²SCAN's energies, in HSE06's gap of 6.5 eV, has (+1/0) at 5.44 eV; (0/−1) at 6.49 eV. That puts (+1/0) 1.06 eV and (0/−1) 0.01 eV below HSE06's conduction-band bottom. Not all of that study's levels are settled.", "At a charge of +1, it has 7 O at 2.48 to 3.26 Å, where Ba had 7 O at 2.65 to 3.16 Å. At a charge of 0, with one unpaired electron and 79% of the atoms' spin on one La, it has 6 O at 2.54 to 2.69 Å, where Ba had 7 O at 2.65 to 3.16 Å (of which 1 O is now 3.56 Å away). At a charge of −1, it has 6 O at 2.51 to 2.79 Å, where Ba had 7 O at 2.65 to 3.16 Å (of which 1 O is now 3.69 Å away), and lies 0.4 Å off the site."]}, "run_times": {"this_property": ["Our DFT code, r²SCAN DFPT permittivity and Born charges with their ground state (60 atoms, 12 k-points, further k-points of its own for the field's response): 25 s on 16 vCPUs (AMD EPYC).", "Our DFT code, RPA@r²SCAN dielectric matrix at one q-point with its ground state (60 atoms, 2 k-points, 3,530 empty bands, 100 eV screening cutoff): 7.5 min on 16 vCPUs (AMD EPYC).", "Our DFT code, DD-RSH-CAM single point (60 atoms, 8 k-points): 4.3 min on 32 vCPUs (Intel Xeon).", "Our DFT code, DD-RSH-CAM's screened stand-in single point with band energies (60 atoms, 8 k-points, bands at 1 k-point): 3.8 min on 32 vCPUs (Intel Xeon).", "Our DFT code, r²SCAN single point (60 atoms, 12 k-points): 15 s on 16 vCPUs (Intel Xeon).", "Our DFT code, HSE06 single point with band energies (60 atoms, 8 k-points, bands at 1 k-point): 5.2 min on 32 vCPUs (Intel Xeon).", "Our DFT code, r²SCAN single point with band energies (60 atoms, 36 k-points, bands at 4 k-points): 16 s on 16 vCPUs (AMD EPYC).", "Our DFT code, r²SCAN DFPT Γ-point phonons, permittivity and Born charges with their ground state (60 atoms, 12 k-points, further k-points of its own for the field's response): 4.9 min on 16 vCPUs (Intel Xeon).", "pydefect, finite-size charge corrections, 12 runs: 2 to 4 s each on 4 vCPUs, summing to 27 s.", "Its runs, timed or not, include those on the perfect crystal, and the semilocal search for the defect's structures."]}}